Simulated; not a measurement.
{"formula": "AgScO2", "space_group": "R-3m", "property": "point defect", "of": {"defect": "Mn on Sc's site"}, "method": {"name": "HSE06 supercell at one k-point, with the atoms held where r²SCAN left them after a search in PBEsol, and corrected for its size", "program": "VASP 6.6.1, with our DFT code for the band gap and the permittivities, and pydefect 0.10.1 for the correction", "known_error": "Twelve levels of V to Ni in five semiconductors, none an oxide or halide, lay 0.2 eV too near the valence band on average and up to 0.75."}, "notes": ["Charges from +4 to −2 were calculated, in a supercell of 64 atoms whose images lie 9.7 Å apart. There, at one mean-value k-point, away from Γ, VASP relaxed 37 defect structures with PBEsol, and then, with r²SCAN, the best at each charge that the defect held. A relaxation stops, often at its first step in the second functional, once it is predicted to gain under 4 meV more in the first or 8 meV in the second, and that gain is counted. One that runs out of steps may have up to 50 meV left. The size correction (after Kumagai and Oba) uses a static permittivity of 8.4 to 14.1 by axis.", "Where Mn has a partly filled d or f shell, its levels are less sure, since its structures and spins come from semilocal functionals, and a hybrid too can misplace such a shell.", "Only the nearest neighbours are listed, so longer bonds may be left out.", "The remaining notes are on the crystal's structure and ground state.", "r²SCAN puts Cu's and Ag's filled d levels too high, so such a compound's gap is typically 0.8 to 1.5 eV too narrow, and can close."], "caution": "Some of these results are doubtful; see the notes after them.", "values": {"host_band_gap_eV": 3.51, "stable_charges": [1, 0, -1], "transition_levels": [{"charges": "+1/0", "above_valence_band_eV": 1.18, "below_conduction_band_eV": 2.34}, {"charges": "0/-1", "above_valence_band_eV": 2.13, "below_conduction_band_eV": 1.38}]}, "structure": {"cell": {"a": 3.204, "c": 18.604}, "sites": [["Ag", "3a", 0, 0, 0], ["Sc", "3b", 0, 0, 0.5], ["O", "6c", 0, 0, 0.1116]], "relaxed_in": "r²SCAN", "starting_structure": "a calculated one from the Materials Project"}, "ground_state": {"method": "r²SCAN", "program": "our DFT code", "energy_above_hull_meV_per_atom": 0, "magnetic_order": "none"}, "notes_on_the_results": {"notes": ["VASP then ran HSE06 on six of the defect's structures and on the perfect cell, with the atoms held. Those are the states that were stable in r²SCAN or might become so, with any other spin that lay lowest in PBEsol but that neither of the two could hold, and the hybrid hasn't tested any other charge. The valence-band top is the perfect cell's highest level, moved by r²SCAN's step from its k-point to the true top, and the gap of 3.5 eV is HSE06's by our DFT code.", "As the Fermi level rises through the gap, the defect's charge goes from +1 to 0, then −1. (+1/0) lies 1.18 eV above the valence-band top and 2.34 eV below the conduction-band bottom. (0/−1) lies 2.13 eV above the valence-band top and 1.38 eV below the conduction-band bottom.", "Counting from the valence-band top, the study from r²SCAN's energies, in the same gap, has (+1/0) at 1.75 eV; (0/−1) at 2.41 eV.", "At a charge of +1, with three unpaired electrons and 94% of the atoms' spin on one Mn, it has 6 O at 1.95 Å, where Sc had 6 O at 2.11 Å. At a charge of 0, with four unpaired electrons and 95% of the atoms' spin on one Mn, it has 6 O at 1.97 to 2.22 Å, where Sc had 6 O at 2.11 Å. At a charge of −1, with five unpaired electrons and 95% of the atoms' spin on one Mn, it has 6 O at 2.17 Å, where Sc had 6 O at 2.11 Å.", "In HSE06 some of the charge is in a band at a charge of +4, +2 and −2, so those are left out.", "HSE06 often makes so wide a gap too narrow, by a few tenths of an eV or, in the widest, by over 2 eV, so levels may lie further from one edge or both than is given, and one just inside the true gap may be missed."]}, "run_times": {"this_property": ["Our DFT code, r²SCAN single point (4 atoms, 196 k-points): 5 s on 4 vCPUs (AMD EPYC).", "Our DFT code, HSE06 single point with band energies, 2 runs (4 atoms, 196 k-points): 13 s (bands at 1 k-point) and 21 s (bands at 2 k-points) on 16 vCPUs (AMD EPYC).", "Our DFT code, r²SCAN single point with band energies (4 atoms, 432 k-points, bands at 4 k-points): 6 s on 4 vCPUs (AMD EPYC).", "Our DFT code, r²SCAN DFPT Γ-point phonons, permittivity and Born charges with their ground state (4 atoms, 196 k-points, further k-points of its own for the field's response): 20 s on 4 vCPUs (AMD EPYC).", "pydefect, finite-size charge corrections, 44 runs: 2 to 4 s each on 4 vCPUs (AMD EPYC), summing to 2.2 min.", "Its runs, timed or not, include those on the perfect crystal, and the semilocal search for the defect's structures."]}}